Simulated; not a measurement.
{"formula": "Rb2TbYO4", "space_group": "P-3m1", "property": "point defect", "of": {"defect": "interstitial H"}, "method": {"name": "r²SCAN supercell at one k-point, searched from several starting structures in PBEsol, corrected for its size, and set against HSE06's band edges", "program": "VASP 6.6.1, with our DFT code for the band edges and the permittivity, and pydefect 0.10.1 for the correction", "known_error": "Hydrogen's levels were 0.07 eV from measured ones on average in eight semiconductors, though in wide gaps it came out deep where a shallow state is also seen; formation energies were 0.5 eV off for Schottky and Frenkel pairs, nearly all in halides, and a like calculation of neutral oxygen vacancies was 0.8 eV off."}, "notes": ["Charges from +1 to −1 were calculated, in a supercell of 72 atoms whose images lie 10.5 Å apart. There, at one mean-value k-point, away from Γ, VASP relaxed twelve defect structures with PBEsol, and then, with r²SCAN, the best at each charge that the defect held. A relaxation stops, often at its first step in the second functional, once it is predicted to gain under 4 meV more in the first or 8 meV in the second, and that gain is counted. One that runs out of steps may have up to 50 meV left. The size correction (after Kumagai and Oba) uses a static permittivity of 9.9 to 15.9 by axis.", "Aligned by the mean electrostatic potential, HSE06's valence-band top lies 0.73 eV below r²SCAN's, and its conduction-band bottom 0.26 eV above r²SCAN's, whose gap is 4.32 eV with the supercell's settings. The 4f electrons of Tb are held in the core, so any band edge, level or trapping that they would bring is left out. Unless it is said below, a deep level stays put while those edges move, so its depth changes by that edge's shift.", "The competing phases have Tb only as trivalent, so a real phase with another valence could raise the defect's least cost.", "Only its likeliest places were calculated, so a lower one may have been missed. Only the nearest neighbours are listed, so longer bonds may be left out. HSE06 often makes so wide a gap too narrow, by a few tenths of an eV or, in the widest, by over 2 eV, so levels may lie further from one edge or both than is given, and one just inside the true gap may be missed. The edges' error also passes into the formation energies of charged states, and of those with a shallow or localised carrier.", "The remaining notes are on the crystal's structure and ground state.", "Tb is calculated as trivalent, with its 4f electrons held in the core, so their moment and levels are left out. Its PAW file is pslibrary's, regenerated with an added f projector that was set by agreement with VASP.", "Tb's filled 4f level can really lie above the anions' bands, and narrow the gap greatly.", "The gap in r²SCAN is usually too narrow, unless a real 4f level lies inside it."], "structure": {"cell": {"a": 3.489, "c": 13.017}, "sites": [["Rb", "2d", "1/3", "2/3", 0.2505], ["Tb", "1a", 0, 0, 0], ["Y", "1b", 0, 0, 0.5], ["O", "2d", "1/3", "2/3", 0.5877], ["O", "2d", "1/3", "2/3", 0.9112]], "relaxed_in": "r²SCAN", "starting_structure": "a calculated one from the Open Quantum Materials Database"}, "values": {"host_band_gap_eV": 5.31, "stable_charges": [1, -1], "transition_levels": [{"charges": "+1/-1", "above_valence_band_eV": 3.57, "below_conduction_band_eV": 1.74}], "formation_energy_with_fermi_level_at_valence_band_top_eV": {"+1": -1.45, "-1": 5.68}, "formation_energy_with_fermi_level_in_mid_gap_eV": 1.21, "growth_for_these_energies": {"favours_the_defect": "most", "chemical_potentials_from_elements_at_0_K_eV": {"H": -0.71}, "in_equilibrium_with": ["H₂ gas at 1000 K and 1 bar"]}}, "ground_state": {"method": "r²SCAN", "program": "our DFT code", "energy_above_hull_meV_per_atom": 0, "magnetic_order_without_4f_moments": "none"}, "notes_on_the_results": {"notes": ["The level (+1/−1) takes more than one electron at once (negative U), and there the charge 0 lies 0.45 eV higher with its electron self-trapped (and its self-interaction taken out).", "At a charge of +1, it has 1 O at 0.96 Å. At a charge of −1, it has 1 Tb at 2.11 Å, 3 Rb at 2.32 Å and 3 O at 2.53 Å.", "The following capture's numbers are only for information, and aren't settled, since one of its two states is never stable. At a charge of 0 the defect can capture a hole from the valence-band top, which frees 4.02 eV. The atoms then move, by 3.5 amu^½ Å in mass-weighted distance, and give 2.31 eV to phonons, so the emission peaks at 1.71 eV. Of that relaxation, 0.33 eV is the correction for the cell's size, mostly for the ions' polarisation beyond it. The motion and its forces are only those within the cell. By the forces that set off that motion, the phonons' mean energy is 182 meV, and so the Huang–Rhys factor is 13. That makes the band 1.53 eV wide at half its height in the cold, and 1.53 eV at 300 K. The two states' parabolas cross 0.32 eV up, which is the classical barrier to capture without light. Any error in HSE06's gap passes into these energies. This capture is at the level (+1/0), 4.02 eV above the valence-band top and 1.29 eV below the conduction-band bottom. That isn't among the levels above, since the state at a charge of 0 misses being stable by 0.45 eV where it comes nearest. In that state the electron traps itself. 30% of its orbital is on one O, with 18% on one H, 19% in all on two Rb and 10% on one Y nearby. The O's bond to H, of 0.96 Å, lengthens by 0.34 Å, its 3 bonds to Y, of 2.47 to 2.56 Å, change by between −0.24 and +0.03 Å, and its 3 bonds to Rb, of 2.91 to 3.00 Å, change by between −0.09 and +0.20 Å. The O moves 0.33 Å relative to those neighbours.", "With the Fermi level at the valence-band top, the formation energy is 2.57 eV at a charge of 0. By these runs that charge is never stable.", "H₂ is taken as no richer than at 1000 K and 1 bar, and all else is at 0 K. Steam and hydrogen's other gaseous compounds are counted only as solids at 0 K, so in a crystal that hydrogen reduces easily the true formation energy is higher. With the Fermi level less than 1.45 eV above the valence-band top its energy is below zero, so it would form until it had pushed the Fermi level back."]}, "run_times": {"this_property": ["Our DFT code, r²SCAN single point (8 atoms, 98 k-points): 7 s on 4 vCPUs (Intel Xeon).", "Our DFT code, HSE06 single point with band energies (8 atoms, 54 k-points, bands at 2 k-points): 17 s on 16 vCPUs (AMD EPYC).", "Our DFT code, r²SCAN single point with band energies (8 atoms, 225 k-points, bands at 4 k-points): 11 s on 4 vCPUs (Intel Xeon).", "Our DFT code, r²SCAN DFPT Γ-point phonons, permittivity and Born charges with their ground state (8 atoms, 98 k-points, 128-point k-mesh for the field's response in a reduced basis, 576-point k-mesh for the sum of the electric susceptibility): 57 s on 16 vCPUs (AMD EPYC).", "pydefect, finite-size charge corrections, 18 runs: 2 to 3 s each on 4 vCPUs (AMD EPYC), summing to 43 s.", "Its runs, timed or not, include those on the perfect crystal, and any on an element, but not those behind its hull of competing phases."]}}